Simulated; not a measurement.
{"property": "migration barrier of a dopant or an impurity", "host": "BN", "host_structure": "zinc-blende", "guest": "As", "defect": "interstitial As", "charge": -1, "unpaired_electrons": 0, "choice_of_charge": "A rough first look in r²SCAN tried the charges +5, +3, +1 and −1. This one was taken as the lowest of those over part of the gap. It needn't be the stable one at a given Fermi level.", "definition": "The highest point of the lowest path that was found on which the guest can travel without end in at least one direction, counted from the defect's lowest form (a form is a relaxed local minimum), at a fixed charge and spin. As for diffusion in equilibrium, the path needn't pass through that form, though a guest that starts there has to get out of it first. The guest may take a host atom's site while that atom stays beside it (within 3.3 Å for the lowest form, unless the path has a lower one, and about 4.7 Å on the way, or 0.3 Å more in the larger cell). It leaves out the energy to form the defect, and any trapping at others.", "method": "Plane-wave PAW DFT in our DFT code, on the host's r²SCAN lattice, with the supercell fixed and all atoms free. Forms were relaxed from many starts and joined by climbing-image elastic bands, in r²SCAN at 420 eV, in 128 sites with one mean-value k-point. The search then went on from its low forms and hops in 432 sites with the Γ point. In all it took 172 relaxations and 186 bands in r²SCAN. r²SCAN's barrier is from single points on the deciding structures, at 520 eV with one mean-value k-point. HSE06's adds to each of those the change from r²SCAN to HSE06 in the 128-site cell, where both relaxed the forms and the bands. HSE06 had no search of its own. The barrier has no spin polarisation. Single points at 420 eV, with the searches' k-points, then tested the lowest form and the highest saddle against r²SCAN's triplet and, if that lay under 2.5 eV above, against a start with opposite spins. Warnings about magnetism can come from those. A charged cell has a uniform background, and no correction, which would nearly cancel in a barrier. There is no zero-point, thermal, spin–orbit or added dispersion term.", "known_errors": "Against measured barriers of interstitials, r²SCAN missed 13 in covalent semiconductors, mostly silicon, by 0.11 eV on average (at worst 0.75 too low); 5 of H, Li and He in TiO₂, SnO₂ and In₂O₃ by 0.42 eV on average (at worst 1.15 too low); and 10 loosely measured ones, most in nitrides, by 0.43 eV on average (at worst 1.15 too low). HSE06 did about as well. None was of a halogen or in HfO₂, ZrO₂ or Al₂O₃, and a measured barrier can include trapping or be along a harder direction. The search can miss a lower form or path. A second one, with other random starts and twice the effort, moved 3 of 97 barriers by over 0.1 eV. VASP, on the same structures, came within 0.02 eV of 18 r²SCAN barriers of closed-shell defects in hosts with a gap, on average, and 0.11 at worst.", "migration_barrier_eV": {"r2SCAN": 6.71, "HSE06": 6.89}, "r2SCAN_barrier_is_for_travel": "in all three dimensions", "directions": {"about": "These are r²SCAN's as relaxed, and those by extent count from form A. Directions and planes are in the conventional cell, and stand for their equivalents, which together may span more dimensions than one path does. All but the lowest had a lighter search, and so are upper bounds.", "r2SCAN_barriers_by_extent_of_travel_eV": {"in all three dimensions": 6.66}, "if_it_never_rests_on_a_host_site": {"r2SCAN_barrier_eV": 3.3, "from_a_form_whose_r2SCAN_energy_is_eV": 3.92, "which_is": "As 0.8 Å from a site of N, with a displaced N atom 2.1 Å from it. Nearest to the guest are 3 B at 1.78 to 1.86 Å and 3 N at 1.95 to 2.19 Å."}}, "path": {"about": "Structures and energies here are r²SCAN's as relaxed, before the final single points, and energies count from form A. A letter stands for all of a form's copies by symmetry, and a hop may be taken either way. Up to five of the lowest forms are listed, with those on the path. Other atoms than those named may lie well off their sites.", "forms": {"A": {"r2SCAN_energy_eV": 0.0, "is": "As on a site of N, with a displaced N atom 2.4 Å from it. Nearest to the guest are 4 B at 1.84 to 1.86 Å."}, "B": {"r2SCAN_energy_eV": 1.54, "is": "As on a site of N, with a displaced N atom 3.0 Å from it. Nearest to the guest are 4 B at 1.82 Å."}, "C": {"r2SCAN_energy_eV": 2.14, "is": "As on a site of N, with a displaced N atom 3.1 Å from it. Nearest to the guest are 4 B at 1.80 to 1.83 Å."}, "D": {"r2SCAN_energy_eV": 2.56, "is": "As on a site of N, with a displaced N atom 2.8 Å from it. Nearest to the guest are 4 B at 1.84 Å."}, "E": {"r2SCAN_energy_eV": 3.85, "is": "As 0.3 Å from a site of N, with a displaced N atom 1.8 Å from it. Nearest to the guest are 3 B at 1.77 to 1.80 Å, 1 N at 1.77 Å and 1 B at 2.16 Å."}, "F": {"r2SCAN_energy_eV": 3.92, "is": "As 0.8 Å from a site of N, with a displaced N atom 2.1 Å from it. Nearest to the guest are 3 B at 1.78 to 1.86 Å and 3 N at 1.95 to 2.19 Å."}, "G": {"r2SCAN_energy_eV": 5.29, "is": "As 0.5 Å from a site of B, with a displaced B atom 1.8 Å from it. Nearest to the guest are 1 B at 1.82 Å, 3 N at 1.85 to 1.86 Å and 3 B at 2.22 to 2.25 Å."}, "H": {"r2SCAN_energy_eV": 5.92, "is": "As 0.8 Å from a site of B, with a displaced B atom 1.7 Å from it. Nearest to the guest are 1 B at 1.69 Å, 2 N at 1.74 to 1.78 Å and 1 B at 2.02 Å."}}, "hops": [{"hop": 1, "between": ["C", "A"], "largest_moves": "N by 0.9 Å and N by 0.9 Å", "r2SCAN_energies_along_it_eV": [2.14, 2.7, 1.93, 0.54, 0.0]}, {"hop": 2, "between": ["C", "D"], "largest_moves": "N by 1.1 Å", "r2SCAN_energies_along_it_eV": [2.14, 2.3, 2.88, 4.51, 3.15, 2.56]}, {"hop": 3, "between": ["D", "B"], "largest_moves": "B by 0.8 Å", "r2SCAN_energies_along_it_eV": [2.56, 3.2, 3.08, 2.14, 1.54]}, {"hop": 4, "between": ["E", "C"], "largest_moves": "N by 0.9 Å and B by 0.9 Å", "r2SCAN_energies_along_it_eV": [3.85, 4.22, 4.61, 3.12, 2.14]}, {"hop": 5, "between": ["E", "F"], "largest_moves": "B by 0.9 Å and As by 0.5 Å", "r2SCAN_energies_along_it_eV": [3.85, 4.11, 4.68, 4.17, 3.92]}, {"hop": 6, "between": ["F", "H"], "largest_moves": "N by 1.2 Å and As by 1.1 Å", "r2SCAN_energies_along_it_eV": [3.92, 5.55, 6.66, 6.14, 5.92], "is_the_highest": true}, {"hop": 7, "between": ["G", "H"], "largest_moves": "B by 0.8 Å, B by 0.8 Å and N by 0.7 Å", "r2SCAN_energies_along_it_eV": [5.29, 5.66, 5.7, 6.05, 6.57, 5.92]}], "a_sequence_of_hops_that_repeats": [1, 2, 3, 3, 2, 4, 5, 6, 7, 7, 6, 5, 4, 1], "at_the_highest_saddle": "Nearest to the guest are 1 B at 1.70 Å, 2 N at 1.77 to 1.79 Å and 1 B at 1.93 Å."}, "r2SCAN_as_relaxed_by_sites_in_the_supercell_eV": {"128": 6.68, "432": 6.66, "128, for the larger cell's form and saddle": 6.75}, "structures": {"about": "The cells are the host's r²SCAN ones. The atoms are those within 4.5 Å of the guest, in Å from it, as r²SCAN relaxed them. The saddle needn't lie beside the lowest form.", "space_group": "F-43m (216)", "conventional_cell_ang": [[3.61, 0.0, 0.0], [0.0, 3.61, 0.0], [0.0, 0.0, 3.61]], "supercell_ang": [[0.0, 10.829, 10.829], [10.829, 0.0, 10.829], [10.829, 10.829, 0.0]], "lowest_form": ["As 0.00 0.00 0.00", "B 1.12 -1.08 -0.97", "B -0.97 -1.08 1.12", "B -0.92 1.31 -0.92", "B 1.10 1.01 1.10", "N -1.64 -0.66 -1.64", "N -1.78 0.64 -1.78", "N 1.95 -0.02 -1.77", "N -1.77 -0.02 1.95", "N 0.15 1.98 -1.77", "N -1.77 1.98 0.15", "N 0.19 -2.00 -1.78", "N -1.78 -2.00 0.19", "N 1.94 1.85 0.10", "N 0.10 1.85 1.95", "N 1.94 -1.87 0.08", "N 0.08 -1.87 1.94", "N 1.94 0.00 1.94", "B -2.62 0.91 0.98", "B 0.98 0.91 -2.62", "B -2.63 -1.14 -0.77", "B -0.77 -1.14 -2.63", "B -0.79 -2.80 -0.79", "B 2.81 0.90 -0.82", "B -0.82 0.90 2.81", "B 1.03 2.77 -0.82", "B -0.82 2.77 1.03", "B 1.00 -2.74 1.00", "B 2.81 -0.91 0.99", "B 0.99 -0.91 2.81", "N 0.06 -0.02 -3.48", "N -3.48 -0.02 0.06", "N 0.10 3.65 0.10", "N 0.11 -3.66 0.11", "N 0.09 -0.01 3.70", "N 3.70 -0.01 0.09", "B -0.80 2.79 -2.67", "B -2.67 2.79 -0.80", "B -2.69 1.11 -2.69", "B 2.82 -0.91 -2.65", "B -2.65 -0.91 2.82", "B 1.04 -2.82 -2.65", "B -2.65 -2.82 1.04", "B 2.83 -2.75 -0.81", "B -0.81 -2.75 2.83", "B 2.82 2.73 0.99", "B 0.99 2.73 2.82", "B 2.82 0.89 2.82", "N -1.72 -3.66 -1.72", "N 1.90 1.81 -3.53", "N -3.53 1.81 1.90", "N -1.72 3.66 -1.72", "N -1.71 -1.92 -3.58", "N -3.58 -1.92 -1.71", "N 1.91 -1.83 -3.54", "N -3.54 -1.83 1.91", "N -1.73 1.93 -3.61", "N -3.61 1.93 -1.73", "N 3.71 1.80 -1.72", "N -1.72 1.80 3.71", "N 1.93 3.65 -1.72", "N -1.72 3.65 1.93", "N 3.71 -1.82 -1.72", "N -1.72 -1.82 3.71", "N -1.72 -3.67 1.94", "N 1.94 -3.67 -1.72"], "highest_saddle": ["As 0.00 0.00 0.00", "B 1.66 -0.39 0.02", "N -0.36 1.01 1.41", "N -0.28 -1.56 -0.84", "B -1.10 0.04 -1.59", "B -1.14 1.85 0.33", "B 1.18 -1.59 -1.12", "N 2.02 0.91 -0.70", "N -2.07 0.91 -0.63", "B -1.05 -2.10 0.23", "B 0.84 1.72 -1.52", "B -1.10 -0.06 2.18", "N -1.94 -0.98 1.18", "N 1.96 -1.09 1.29", "N -0.10 0.85 -2.47", "N -0.11 2.63 -0.60", "B 0.79 1.74 2.13", "B -2.87 -0.07 0.28", "B 0.84 -1.90 2.08", "N -0.08 -2.84 1.21", "N -0.09 -0.98 2.98", "N 1.78 -0.96 -2.43", "B 2.76 -0.06 -1.59", "B 2.72 1.76 0.29", "N -1.95 -0.98 -2.43", "N 1.71 2.61 1.19", "B 0.82 -0.10 -3.31", "B 2.76 -1.98 0.34", "N 1.83 -2.85 -0.55", "B 2.70 -0.10 2.14", "N 1.71 0.81 2.99", "N -1.99 2.70 1.22", "N -2.01 -2.90 -0.61", "B 0.81 3.52 0.30", "B -2.89 1.77 -1.53", "N -1.97 0.82 3.06", "B -2.83 -1.91 -1.51", "B 0.84 -3.71 0.29", "N 3.65 -1.01 -0.62", "N 3.58 0.82 1.21", "N -0.21 -2.92 -2.54", "B -1.00 1.73 -3.34", "N -3.74 -0.99 -0.61", "B -2.85 1.74 2.12", "B -1.00 -1.94 -3.31", "N 1.73 2.63 -2.42", "B -1.01 3.53 -1.52", "B 0.81 -0.09 3.89", "B -2.82 -1.90 2.09", "N -3.74 0.83 1.21", "N -0.11 2.65 3.03", "N -1.92 2.64 -2.43", "B -1.01 -3.72 -1.57", "B -1.02 3.55 2.11", "N -0.09 -1.00 -4.21", "B -2.83 -0.09 -3.33", "B -0.99 -3.71 2.10", "B -1.02 1.73 3.92", "B -1.00 -1.89 3.89", "N 3.61 0.84 -2.47", "N 1.73 -2.80 3.00", "B 4.48 -0.09 0.29"]}, "warnings_in_any_run_including_those_set_aside": {"cutoff_below_recommended": "The cutoff of 420 eV is below the recommended 500 eV.", "neb_end_point": "The first end point is at least 0.367 eV higher than another geometry on the same side of the energy maximum, so the barrier from this end point is underestimated.", "barrier_in_doubt": "The path is highest at an end point, so it has no barrier, to the accuracy of force_tolerance.", "lost_moment": "An atom or the cell lost its initial magnetic moment."}, "run_times": ["a first look at one charge, with several r²SCAN relaxations side by side, in our DFT code (129 atoms): 114 s on 16 vCPUs (AMD EPYC).", "a stretch of the search, which is many r²SCAN relaxations and elastic bands, in our DFT code, 5 runs (129 to 433 atoms): 1,653 to 6,653 s each on 16 vCPUs (AMD EPYC).", "r²SCAN single point, in our DFT code, 2 runs (129 atoms): 15 to 16 s each on 16 vCPUs (AMD EPYC).", "r²SCAN single point, at the higher cutoff and on the finer mesh, in our DFT code, 3 runs (433 atoms): 62 to 79 s each on 16 vCPUs (AMD EPYC).", "relaxations in r²SCAN and then in HSE06, in our DFT code (129 atoms): 46 s on 16 vCPUs (AMD EPYC).", "elastic bands in r²SCAN and then in HSE06, with their ends' relaxations, in our DFT code, 2 runs (129 atoms): 268 to 397 s each on 16 vCPUs (AMD EPYC).", "HSE06 single point, in our DFT code (129 atoms): 31 s on 16 vCPUs (AMD EPYC).", "r²SCAN single points that test a closed shell against spin-polarised states, in our DFT code (433 atoms): 270 s on 16 vCPUs (AMD EPYC).", "r²SCAN and HSE06 single points that test a closed shell against spin-polarised states, in our DFT code, 2 runs (129 atoms): 146 to 162 s each on 16 vCPUs (AMD EPYC)."]}